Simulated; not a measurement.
{"formula": "EuAu3(CN)6·3H2O", "space_group": "P6_3/mcm", "property": "surface energy and work function", "of": {"face": "(1 0 -1 1)", "terminations": ["H (out of EuCHO), with H at 0.42 Å, half a plane of N at 0.61 Å, O (out of NO) at 0.70 Å, half a plane of C at 0.90 Å, 0.5 Au (out of 3 Au) at 1.39 Å, half a plane of C at 1.88 Å, N (out of NO) at 2.06 Å, half a plane of N at 2.16 Å, H at 2.50 Å, H (out of CH) at 2.60 Å, EuCO (out of EuCHO) at 2.73 Å, H at 2.93 Å, H at 3.02 Å, NO (out of N2O) at 3.27 Å and C at 3.52 Å beneath it as cut", "N (out of N2O), with H (out of EuCHO) at 0.55 Å, C (out of CH) at 0.72 Å, H at 0.98 Å, half a plane of N at 1.17 Å, O (out of NO) at 1.25 Å, half a plane of C at 1.45 Å, N at 1.54 Å, C at 1.70 Å, 2.5 Au (out of 3 Au) at 1.94 Å, C at 2.18 Å, N at 2.34 Å, half a plane of C at 2.43 Å, N (out of NO) at 2.62 Å, half a plane of N at 2.71 Å, H at 3.05 Å, CH at 3.15 Å, EuCO (out of EuCHO) at 3.28 Å and H at 3.48 Å beneath it as cut"]}, "method": {"name": "r²SCAN+rVV10 on a slab", "program": "dft", "known_error": "In our r²SCAN tests on four faces of Fe and Ni, work functions were 0.25 to 1.0 eV too low, and Fe's mean surface energy matched measurement; other magnets' are untested."}, "notes": ["The slab was started in the crystal's magnetic order, and no other was tried at the face.", "Its f electrons can settle in other orbitals than the crystal's, which isn't checked directly. In our tests that moved a metal's surface energy by about 0.1 J/m², and made an oxide's far too high.", "The surface stress is rough: in our test on one face of a metal, it went from 0.8 to 1.9 N/m with the mesh and the thickness.", "The moments are sizes, for each element's outermost atoms, however deep those lie. Each is within a sphere whose radius is about 0.4 of its atom's shortest bond, so a change in that bond at the face changes the value by that alone.", "The cut isn't flat, but goes round some atoms.", "The cut breaks 4.0 Eu–N (2.61 to 2.62 Å) bonds per nm², besides 4.0 H···N (1.95 to 1.96 Å) hydrogen bonds, for the two new faces together.", "The slab's two sides differ, so its energy and stress are their means, and any pair of numbers is in the order of the terminations.", "The slab is bare and stoichiometric. A learned potential (PET-OMat) chose its cut and starting positions, from which r²SCAN+rVV10 relaxed it, with its middle held. A reconstruction may have been missed, and no other thickness was tried.", "The values leave out spin–orbit coupling.", "The remaining notes are on the crystal's structure and ground state.", "r²SCAN can make the volume of a compound of divalent Eu 5% too small. It also binds trivalent Eu too weakly, by about 0.6 eV for each Eu atom beyond its usual error, in our test against measurement."], "caution": "Some of these results are doubtful; see the notes after them.", "structure": {"cell": {"a": 6.277, "c": 19.092}, "sites": [["Eu", "2a", 0, 0, 0.25], ["Au", "6f", 0.5, 0, 0], ["C", "12k", 0.361, 0, 0.0932], ["O", "6g", 0.6173, 0, 0.25], ["N", "12k", 0.2767, 0, 0.1473], ["H", "12k", 0.4755, 0, 0.7093]], "relaxed_in": "r²SCAN+rVV10", "starting_structure": "a measured one from the Crystallography Open Database", "slab": {"atoms": 200, "thickness_A": 10.5, "surface_cell": {"a": 12.56, "b": 20.1, "gamma": 81.0}}}, "values": {"mean_surface_energy_J_per_m2": 0.48, "work_function_eV": [5.38, 7.05], "mean_tensile_surface_stress_averaged_over_directions_N_per_m": 0.3, "outer_atoms_move_out_from_slab_middle_A": [{"H": {"least": -1.49, "greatest": 0.01}}, {"N": {"least": -0.49, "greatest": -0.24}}], "moment_within_spheres_of_topmost_atoms_μB": [{"Eu": 6.39}, {"Eu": 6.21}], "their_moment_within_spheres_in_the_crystal_μB": [{"Eu": 6.14}, {"Eu": 6.14}]}, "ground_state": {"method": "r²SCAN+rVV10", "program": "dft", "energy_above_hull_meV_per_atom": 274, "magnetic_order": "ferromagnetic", "kind_of_order_is_decided_in_this_method": false}, "notes_on_the_results": {"notes": ["Those differ slightly, which adds to the error of any difference between the runs, and can by itself fail a check.", "Relaxing moves H atoms by up to 3.1 Å, so the values are of a face that has rearranged, and may no longer end as it was cut.", "The final run, on a finer mesh than the relaxation's, leaves forces of up to 0.13 eV/Å, so the moves are rough.", "The remaining notes are on the crystal's structure and ground state.", "Its volume ends 7% smaller than in the measured structure from which it began.", "Its Eu has a moment of about 6 μB, which marks it as trivalent, or nearly so. The real trivalent ion has no moment in its ground state, since its orbital moment, which is left out here, cancels its spin. r²SCAN+rVV10 also puts its one empty majority-spin 4f level at or just above the Fermi level, which closes any real gap or makes it far too narrow.", "The magnetic order is undecided, since the lowest states are too close to rank with confidence.", "A distortion to a lower symmetry shifts atoms by up to 0.02 Å, which is averaged out in the structure that is given.", "The ground state's Fermi level lies about 0.2 eV below a gap of about 1.7 eV, with 2 holes between them for every 50 atoms. A functional without exact exchange, or a high symmetry, can spread out a carrier that the real crystal traps. r²SCAN puts europium's filled 4f states too high, which often closes a gap, and then makes its magnetic order unreliable. In that functional the crystal's electrons nearly fill whole bands, so the real one may well be a semiconductor.", "r²SCAN+rVV10 can choose the wrong magnetic order in a metal."]}, "run_times": {"this_property": ["The learned potential PET-OMat, first guess at the structure, which DFT may not use (100 atoms): 12 s on 4 vCPUs (Intel Xeon).", "The learned potential PET-OMat, screening and relaxations of candidate slabs, 4 runs: from 13 s (at most 96 atoms) to 26 min (at most 200 atoms, 7 faces) on 16 vCPUs, summing to 50 min.", "r²SCAN+rVV10 relaxation in a fixed cell (100 atoms, 12 k-points, spin-polarised, cell with vacuum, 8 steps): 11 min on 16 vCPUs (Intel Xeon).", "r²SCAN+rVV10 relaxation in a fixed cell, 2 runs (200 atoms, spin-polarised, cell with vacuum): 59 min (12 k-points, 18 steps) and 76 min (6 k-points, 21 steps) on 32 vCPUs (Intel Xeon).", "r²SCAN+rVV10 single point, 2 runs (100 atoms, spin-polarised): 3.9 min (189 k-points) and 5.2 min (27 k-points, cell with vacuum) on 16 vCPUs (AMD EPYC).", "r²SCAN+rVV10 single point, 3 runs (spin-polarised): from 7.8 min (100 atoms, 195 k-points) to 30 min (200 atoms, 15 k-points, cell with vacuum) on 32 vCPUs, summing to 48 min.", "r²SCAN+rVV10 single point (100 atoms, 162 k-points, spin-polarised): 12 min on 32 vCPUs (Intel Xeon).", "Together these used 123 vCPU-hours.", "These runs were for 3 cuts of its faces together."]}}